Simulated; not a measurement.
{"formula": "Mg4MnN4", "space_group": "P-1", "property": "refractive index and optical absorption", "method": {"name": "r²SCAN by independent particles, moved to HSE06's gap, without excitons, local fields, phonons or spin–orbit coupling", "program": "dft", "known_error": "We have no test on magnets, and in our tests on 54 other crystals with direct gaps over 1.2 eV, it missed the refractive index measured below the gap by 3% on average."}, "notes": ["HSE06 can hold up moments and open a false gap in a compound that is really a metal, as many with one d electron or a mixed valence are.", "The onsets share the error of HSE06's gap. In our tests on 44 magnetic insulators of 3d metals, HSE06 missed the measured gap, mostly an edge of absorption, by 0.7 eV on average, and was usually too wide.", "Coordinates of k are in the reciprocal axes of the conventional cell.", "The remaining notes are on the crystal's structure and ground state.", "r²SCAN can choose the wrong magnetic order, or give one to a crystal that really has none."], "caution": "Some of these results are doubtful; see the notes after them.", "structure": {"cell": {"a": 5.278, "b": 5.355, "c": 8.112, "alpha": 73.09, "beta": 83.66, "gamma": 69.48}, "sites": [["Mg", "2i", 0.2159, 0.3405, 0.294], ["Mg", "2i", 0.2424, 0.5558, 0.9199], ["Mg", "2i", 0.2402, 0.9784, 0.0847], ["Mg", "2i", 0.2529, 0.752, 0.4947], ["Mn", "2i", 0.233, 0.1047, 0.7287], ["N", "2i", 0.0149, 0.2997, 0.879], ["N", "2i", 0.016, 0.9106, 0.6983], ["N", "2i", 0.3243, 0.327, 0.5333], ["N", "2i", 0.4906, 0.8051, 0.8892]], "relaxed_in": "r²SCAN", "starting_structure": "a calculated one from the Materials Project"}, "values": {"refractive_index_at_long_wavelengths": 2.62, "electronic_permittivity": 6.86, "refractive_index_at_589_nm": 2.56, "refractive_index_at_589_nm_by_polarisation": {"at 31° from b": 2.22, "at 45° from a": 2.6, "at 45° from c": 2.83}, "birefringence_at_long_wavelengths": 0.433, "birefringence_at_589_nm": 0.614, "abbe_number": null, "onset_of_direct_absorption_at_1_per_μm_eV": 1.52, "onset_above_band_gap_eV": 0.03, "onset_of_direct_absorption_at_10_per_μm_eV": 1.63, "direct_absorption_at_589_nm_per_μm": 12, "efficiency_of_an_ideal_solar_cell_0.5_μm_thick_by_direct_absorption_percent": 30.8}, "ground_state": {"method": "r²SCAN", "program": "dft", "energy_above_hull_meV_per_atom": 126, "magnetic_order": "antiferromagnetic"}, "notes_on_the_results": {"notes": ["Every transition is moved up by 1.04 eV, which makes the least direct gap 1.52 eV, as in HSE06. The band gap in HSE06 is 1.49 eV, and without phonons nothing is absorbed between the two.", "The transition across r²SCAN's least direct gap, at the zone-boundary point k = (0.5, 0, 0), is weak: its Kane energy 2|p|²/m is 0.01 eV, as a mean over polarisations. No transition at that point up to 3.0 eV higher has a mean Kane energy of 1 eV.", "The polarisations' onsets lie close together: their spread, from where one reaches 1 per μm to where all do, is 0.07 eV.", "Up to 9 eV, the mean ε₂, smoothed by 0.1 eV, has peaks of 3.9 at 1.7 eV, 4.5 at 3.0 eV, 5.9 at 4.1 eV and 6.8 at 5.8 eV.", "Light of 589 nm lies above the direct gap, so the index there is the real part of a complex one, which we haven't tested and which can change fast with the wavelength. The mean index rises by 0.1885 from 656 to 486 nm, for an Abbe number of 8.2, which doesn't count, since the crystal absorbs at or near those wavelengths.", "Sunlight (AM1.5G) offers 29.3 mA/cm² above the band gap of 1.49 eV, of which a film 500 nm thick on a mirror, with no reflection at its front, absorbs 28.1. With only the radiative loss of a perfect absorber with that gap, a film's efficiency would be 30.8%. That is as uncertain as the absorption near the edge.", "The shift exceeds the gap that it corrects, so the strength of the absorption near the edge is uncertain. Where that absorption is strong, the index is uncertain too, even at long wavelengths. In a magnet one shift for all transitions is crude, and those within an ion's own shell, which colour many such crystals, are missing.", "The remaining notes are on the crystal's structure and ground state.", "Without a U, the gap in r²SCAN of a compound with moments on an open d shell can be several times too narrow."]}, "run_times": {"this_property": ["HSE06 single point with band energies (18 atoms, 32 k-points, bands at 3 k-points, spin-polarised): 63 s on 16 vCPUs (AMD EPYC).", "r²SCAN single point with independent-particle optics (18 atoms, 196 k-points, 133 bands, k·p interpolation between the k-points, spin-polarised): 2.1 min on 16 vCPUs (AMD EPYC).", "r²SCAN single point with independent-particle optics (18 atoms, 196 k-points, 1 k-point for the optics, 31 empty bands, spin-polarised): 99 s on 16 vCPUs (AMD EPYC).", "Together these used 77 vCPU-minutes."]}}